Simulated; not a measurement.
{"formula": "GaBO3", "space_group": "R-3c", "property": "the gap in a hybrid whose exact exchange follows the crystal's screening at every distance", "method": {"name": "a range-separated dielectric-dependent hybrid, starting from the crystal as relaxed in r²SCAN", "program": "dft", "run_in": "DD-RSH-CAM with spin–orbit coupling", "in_general": "DD-RSH-CAM (Chen et al., 2018, Phys. Rev. Materials 2, 073803) has full exact exchange at short range, and at long range a share 1/ε∞, by r²SCAN. Elements beyond Ni bring spin–orbit coupling, except beside some lanthanides. Zero-point motion is omitted. On 37 semiconductors without O or Cu, at measured cells, its mean error was 0.16 eV, and plain HSE06's 0.22. Many oxides' gaps are 0.5 to 1 eV too wide. The DFT code gives the permittivity, the screening and the levels. Our own scripts fit the range, and find the band edges, taking levels between the k-mesh's points from a like hybrid of shorter range."}, "notes": ["The DFT code calculated the crystal as relaxed in r²SCAN, with no atom moved, and made its orbitals self-consistent in the dielectric-dependent hybrid DD-RSH-CAM. Here its share of exact exchange falls from 100% at short range to 28.9% at long range, and the rest is PBE's. The share is half way down when two electrons are 0.31 Å apart."], "structure": {"cell": {"a": 4.572, "c": 14.198}, "sites": [["Ga", "6b", 0, 0, 0], ["B", "6a", 0, 0, 0.25], ["O", "18e", 0.301, 0, 0.25]], "relaxed_in": "r²SCAN", "starting_structure": "a measured one from the Crystallography Open Database"}, "values": {"band_gap_by_DD-RSH-CAM_in_eV": 7.99, "excess_of_the_least_direct_gap_over_the_band_gap_by_DD-RSH-CAM_in_eV": 0, "electronic_permittivity_by_r²SCAN": 3.46, "inverse_range_of_the_screening_in_Å⁻¹": 1.54}, "notes_on_the_results": {"notes": ["The share at long range is the inverse of the electronic permittivity, which by perturbation theory in r²SCAN is 3.46, the mean of the principal values 3.23, 3.57 and 3.57.", "The inverse range, μ = 1.54 Å⁻¹, is fitted to the screening, as calculated at 368 wavevectors in the random-phase approximation on r²SCAN's bands.", "Band gap in DD-RSH-CAM, with spin–orbit coupling: 7.99 eV, direct, at Γ. Without the coupling the band gap is 8.00 eV."]}, "run_times": {"this_calculation": ["r²SCAN DFPT permittivity and Born charges with their ground state (10 atoms, 100 k-points, further k-points of its own for the field's response): 16 s on 4 vCPUs (AMD EPYC).", "RPA@r²SCAN dielectric matrix at one q-point with its ground state (10 atoms, 9 k-points, 769 empty bands, 150 eV screening cutoff): 14 s on 4 vCPUs (Intel Xeon).", "DD-RSH-CAM single point (10 atoms, 4×4×4 k-mesh): 10 s on 16 vCPUs (Intel Xeon).", "DD-RSH-CAM's screened stand-in single point with band energies (10 atoms, 4×4×4 k-mesh, bands at 1 k-point): 18 s on 16 vCPUs (Intel Xeon).", "r²SCAN+SOC single point with band energies (10 atoms, 108 k-points, with a search for the band edges over many further k-points): 6 s on 4 vCPUs (AMD EPYC 9R45).", "DD-RSH-CAM+SOC single point (10 atoms, 4×4×4 k-mesh): 52 s on 16 vCPUs (Intel Xeon).", "Together these used 24 vCPU-minutes."]}}